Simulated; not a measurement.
{"formula": "MgCdS2", "space_group": "P-4m2", "property": "relaxed structure and formation energy", "method": {"name": "r²SCAN", "program": "dft", "known_error": "On compounds other than oxides and halides in our tests, it missed measured formation enthalpies by 0.06 eV per atom and volumes by 1.6% on average. Its competing phases and elements may have used any of our builds. Put on one zero, their energies agreed within 0.13 meV per atom in nine of ten, but about one magnetic run in fifty ended in another state."}, "notes": ["A learned potential took the relaxation's first steps, and DFT finished it. No distortion of lower symmetry was looked for, except any that an order of spins or orbitals brings, so the crystal may be unstable against one.", "The hull is built from a list of measured and predicted phases of these elements, in the same method. Most of those were relaxed by a learned potential and then loosely by DFT, which in a few left the potential's cell as it was.", "The formation energy is relative to hcp Mg, hcp Cd and orthorhombic S₈.", "The gap in r²SCAN is typically 20 to 30% too narrow, by our tests."], "caution": "Some of these results are doubtful; see the notes after them.", "structure": {"cell": {"a": 4.087, "c": 5.743}, "sites": [["Mg", "1a", 0, 0, 0], ["Cd", "1c", 0.5, 0.5, 0.5], ["S", "2g", 0, 0.5, 0.2367]], "relaxed_in": "r²SCAN", "before_relaxation": {"source": "a calculated one from the Alexandria database", "space_group": "P-4m2", "cell": {"a": 4.116, "c": 5.785}, "sites": [["Mg", "1a", 0, 0, 0], ["Cd", "1c", 0.5, 0.5, 0.5], ["S", "2g", 0, 0.5, 0.2358]]}}, "values": {"formation_energy_eV_per_atom": -1.226, "energy_above_hull_meV_per_atom": 17, "cohesive_energy_eV_per_atom": 3.4, "band_gap_eV": 2.63, "gap_is_direct": true, "least_direct_gap_eV": 2.63, "density_g_per_cm3": 3.48, "volume_Å3_per_atom": 23.98, "magnetic_order": "none", "dimensions_of_bonding": 3, "is_polar": false, "nearest_neighbours_Å": {"Mg–S": 2.45, "Cd–S": 2.54}, "neighbours": {"Mg": "4 S at 2.45 Å [MgS₄ tetrahedron]", "Cd": "4 S at 2.54 Å [CdS₄ tetrahedron]", "S": "2 Mg at 2.45 Å and 2 Cd at 2.54 Å"}, "lowest_mixture_of_other_formulas": [{"formula": "CdS", "space_group": "P6_3mc", "share_of_atoms": 0.5, "formation_energy_eV_per_atom": -0.81, "structure_is_from": "the Materials Project"}, {"formula": "MgS", "space_group": "Fm-3m", "share_of_atoms": 0.5, "formation_energy_eV_per_atom": -1.677, "structure_is_from": "the Materials Project"}], "energy_above_that_mixture_meV_per_atom": 17}, "notes_on_the_results": {"notes": ["Through its 4 S, Mg shares corners with 4 Mg (Mg–S–Mg 113°) and 8 Cd. Through its 4 S, Cd shares corners with 8 Mg and 4 Cd (Cd–S–Cd 107°).", "Learned potentials relaxed some other structures of this formula and put them higher, and DFT didn't calculate them, so one may still be lower. The nearest is in space group P4/mmm, and is estimated to lie about 55 meV per atom higher.", "The relaxed crystal is itself among the listed phases, one built by analogy.", "No moments survive from a start with parallel spins.", "The band gap is direct, at Γ."]}, "run_times": {"relaxation_and_ground_state": ["The learned potential PET-MAD, first guess at the structure, which DFT may not use (4 atoms): 15 s on 4 vCPUs (AMD EPYC).", "r²SCAN single point, 2 runs (4 atoms): 5 s (96 k-points, spin-polarised) and 5 s (392 k-points) on 4 vCPUs.", "r²SCAN relaxation (4 atoms, 96 k-points, 4 steps): 5 s on 4 vCPUs (Intel Xeon 6975P-C).", "r²SCAN single point with band energies, 2 runs (4 atoms, 96 k-points): 3 s (bands at 3 k-points) and 11 s (bands at 78 k-points) on 4 vCPUs.", "Together these used 2.9 vCPU-minutes."]}}